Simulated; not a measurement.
{"formula": "MgSO3", "space_group": "P2_1/c", "property": "orbital make-up of the electronic states", "method": {"name": "r²SCAN, with Löwdin's projections of the states", "program": "our DFT code", "known_error": "In our tests on 61 crystals, our DFT code and VASP agreed within 0.05 eV on a centre and 1 point on a share nine times in ten, but another choice of orbitals often changes a share by 10 to 60% of itself, and typically moves a centre by 0.1 eV, or by 0.3 for an early metal's d and 0.7 for a metal's p."}, "notes": ["Our DFT code projects the states on free atoms' orbitals, made orthogonal by Löwdin's method, and our own script averages over energy, so counts and shares are approximate.", "A shell's centre is the mean energy of the middle 80% of its filled states, over all its element's atoms, and its marks are the means around their 10% and 90% points. Its count includes its share of the bonds, so a formally empty shell has one too.", "What a shell has below the lowest energy that is counted, as in the 2s bands of N, O and F, is left out, so its count can be short.", "Energies are from the valence-band top, and states are counted down to −12 eV. A shell may have gaps between its marks, so its centre is a mean and needn't be a level. Weight in a distant band can pull a mark far out, and the centre too.", "The shares of the highest filled and the lowest empty state are means over any states that are degenerate with them. Those within 0.3 eV can differ, since a flatter band nearby can outweigh that state.", "The rest of the states lies in shells that aren't named, such as most elements' outer s, or in no orbital, as between the atoms. Most metals' empty p shells aren't projected on, so their neighbours' counts and shares take in part of that weight.", "The remaining notes are on the crystal's structure and ground state.", "The gap in r²SCAN is typically 20 to 30% too narrow, by our tests."], "values": {"filled_shells": {"S 3p": {"electrons_per_atom": 2.1, "centre_eV": -5.26, "lower_mark_eV": -7.2, "upper_mark_eV": -0.5}, "O 2p": {"electrons_per_atom": 5.0, "centre_eV": -3.68, "lower_mark_eV": -7.5, "upper_mark_eV": -1.1}}, "shares_within_0.3_eV_of_the_valence_band_top_percent": {"O 2p": 59, "S 3p": 22, "the rest": 19}, "shares_within_0.3_eV_of_the_conduction_band_bottom_percent": {"S 3p": 46, "O 2p": 22, "the rest": 32}, "shares_of_the_highest_filled_state_percent": {"O 2p": 59, "S 3p": 23, "the rest": 19}, "shares_of_the_lowest_empty_state_percent": {"S 3p": 46, "O 2p": 22, "the rest": 32}}, "structure": {"cell": {"a": 5.277, "b": 11.952, "c": 8.048, "beta": 100.59}, "sites": [["Mg", "4e", 0.1047, 0.2457, 0.1594], ["Mg", "4e", 0.3395, 0.5779, 0.1163], ["S", "4e", 0.0762, 0.5183, 0.7426], ["S", "4e", 0.4923, 0.6764, 0.5056], ["O", "4e", 0.0427, 0.5996, 0.2597], ["O", "4e", 0.1077, 0.0805, 0.6596], ["O", "4e", 0.277, 0.7338, -0.009], ["O", "4e", 0.255, 0.2396, 0.9248], ["O", "4e", 0.3273, 0.5131, 0.8732], ["O", "4e", 0.4605, 0.1608, 0.1763]], "relaxed_in": "r²SCAN", "starting_structure": "a calculated one from the Materials Project"}, "ground_state": {"method": "r²SCAN", "program": "our DFT code", "energy_above_hull_meV_per_atom": 91, "magnetic_order": "none"}, "notes_on_the_results": {"notes": ["The remaining notes are on the crystal's structure and ground state.", "Another structure of this formula, one from the Materials Project in space group R-3, lies 15 meV per atom below the crystal."]}, "run_times": {"this_property": ["Our DFT code, r²SCAN single point with density of states (40 atoms, 60 k-points, 385-point k-mesh for the density of states): 2.1 min on 16 vCPUs (Intel Xeon)."]}}